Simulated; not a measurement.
{"fragment": "ZrBr", "formula": "ZrBr", "face": "D0₂₃-ZrAl₃(110)", "about": "Part of a network of reactions for the thermal atomic layer deposition of ZrAl3 on itself. The slab was cut from the crystal at rev-vdW-DF2's lattice (a = 4.007, c = 17.296 Å), and is 8.6 Å thick, with its lowest 57% of atoms held and Al outermost. In rev-vdW-DF2 it had the lowest surface energy of 26 endings of 5 low-index faces that aren't polar, each in its smallest cell, at chemical potentials midway between those of the film's equilibria with its two neighbouring solids. In rev-vdW-DF2's tests of this slab with Cl, CO and an adatom, a finer k-mesh than the energies' moved an energy of adsorption by up to 0.03 eV (1.9%), a wider cell (where the site was the same) by 0.01 eV (0.7%), and more held layers by 0.05 eV (3.6%), where the percentages are of those energies' mean size. The film is taken to be this form of the crystal, though it may grow in another, or be amorphous.", "method": "Plane-wave PAW DFT. rev-vdW-DF2 made the structures and vibrations, from starts that learned potentials proposed, and r²SCAN+rVV10, optB88-vdW and RPBE are single points on those structures. optB88-vdW is close kin to rev-vdW-DF2, so their agreement shows little, and RPBE has no dispersion, so it binds large fragments too weakly. A star marks what is adsorbed. Each fragment is alone in its cell on a clean face, where a film that grows is crowded and rough. Energies are electronic, with no zero-point energy unless they say so. The slab is Al66Zr18, with its lowest 48 atoms held, in a cell of 1.47 nm² by 25 Å, with a dipole correction. Its k-mesh is 2×2 shifted for structures and 3×3 shifted for energies, which are extrapolated from a Gaussian smearing of 0.2 eV. Each energy had a search for lower electronic states. rev-vdW-DF2's also tested for a magnet, and the other methods have spin only where it found one. Free molecules and solids were relaxed in rev-vdW-DF2 too, in cells and meshes of their own, and each method has one cutoff for them and the slab. Atoms count as bonded within 1.22 times the sum of their covalent radii plus 0.1 Å, and hollows of different stacking aren't told apart. Wavenumbers are with the slab held still, so by the reduced mass the stretch of a bond to one of its atoms is too low, by up to about half where that atom is much the lighter.", "search": "The learned potential PET-MAD relaxed 40 starts, which were made by docking it at random sites. It then tried 16 changes to the lowest. Another learned potential relaxed 48 more starts. DFT relaxed 2 of the proposed structures.", "known_errors": ["Against 9 binding energies of H, O and small molecules on Ru, Rh and Ir, derived from measurements, the mean absolute error was 0.33 eV (29% of the mean size) in rev-vdW-DF2, 0.49 (43%) in r²SCAN+rVV10, 0.33 (29%) in optB88-vdW and 0.29 (25%) in RPBE. In rev-vdW-DF2, all of them were too strong. RPBE's error is mostly that of NH₃ and two alkanes, which it binds too weakly or not at all. In rev-vdW-DF2, 7 differences between them of over 0.2 eV (0.61 on average) were 25% off, and 100% had the right sign. So rev-vdW-DF2 missed our pass mark (0.2 eV and 25%, with differences under 50% off and 85% right in sign). Trends between faces are barely tested. No measured case had a halogen, a precursor or a large ligand, or was on Mo or a compound.", "In all 26 whole reactions that were checked against tabulated enthalpies (of metal halides, carbonyls and RuO₄), all four methods put the way from the gaseous precursor to the film too far uphill, by a mean 1.6 to 1.9 eV a molecule (47% to 57% of the mean size). Their spread doesn't show this error, and how it's shared among the steps is unknown.", "A random 75 early fragments were searched again, about three times as hard and from another seed. In rev-vdW-DF2 that found a state over 0.1 eV lower (3% of a mean formation energy) in 6 of them, by at most 0.8 eV. The larger ones among them had had about 50 to 65 starts on PET-MAD, where later ones have 112."], "formation_energy_eV": {"reaction": "Zr(solid) + HBr(g) → ZrBr* + 0.5 H2(g)", "rev-vdW-DF2": -2.11, "r²SCAN+rVV10": -2.33, "optB88-vdW": -2.19, "RPBE": -2.09, "range": "0.24 eV, 11% of their mean size (0.22 eV without RPBE)", "signs": "agree"}, "in_rev-vdW-DF2": {"bonded": "Zr to 5 Al", "bonds_to_the_slab_Å": {"Zr1–Al(s)": [2.77, 2.85, 2.86, 2.91, 2.91]}, "own_bonds_Å": {"Zr1–Br2": 2.52}, "bader_charge_e": 0.49, "bader_charges_e": {"Zr1": 1.1, "Br2": -0.61}, "work_function_eV": {"clean": 4.21, "with_it": 4.75}, "largest_move_of_a_slab_atom_Å": 0.4, "wavenumbers_cm-1": "17 21 110 113 149 281", "poses_and_their_eV_above_it_on_the_structures_mesh": [["Zr to 5 Al", 0.0], ["Zr to 4 Al and 1 Zr", 0.8]], "structure_Å": "Zr1 0.00 0.00 1.25; Br2 0.17 -0.16 3.75; Al(s) -0.04 0.04 -1.52; Al(s) -2.57 0.53 0.11; Al(s) -0.57 2.56 0.11; Al(s) 0.50 -2.48 -0.19; Al(s) 2.48 -0.46 -0.19"}, "run_times": ["a search for a fragment's poses with the learned potential PET-MAD (86 atoms): 149 s on 16 vCPUs (AMD EPYC).", "relaxations with a learned potential, and not DFT (86 atoms): 4 s on one shared H100.", "rev-vdW-DF2 relaxation of a slab, 3 runs (84 to 86 atoms): 34 to 180 s each on 16 vCPUs (AMD EPYC, Intel Xeon).", "rev-vdW-DF2 single point on a slab, with a search for lower electronic states, 3 runs (84 to 86 atoms): 63 to 398 s each on 16 vCPUs (AMD EPYC, Intel Xeon).", "r²SCAN+rVV10 single point on a slab, with a search for lower electronic states, 2 runs (84 to 86 atoms): 99 to 489 s each on 16 vCPUs (AMD EPYC, Intel Xeon).", "optB88-vdW single point on a slab, with a search for lower electronic states, 2 runs (84 to 86 atoms): 56 to 57 s each on 16 vCPUs (AMD EPYC).", "RPBE single point on a slab, with a search for lower electronic states, 2 runs (84 to 86 atoms): 31 to 49 s each on 16 vCPUs (AMD EPYC, Intel Xeon).", "rev-vdW-DF2 force constants of an adsorbate by finite differences in the DFT code (86 atoms): 159 s on 16 vCPUs (AMD EPYC)."]}